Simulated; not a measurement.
{"material": "amorphous Si₇₉B₁₃Al₈ oxide", "family": "silicate glasses and oxynitrides", "design": {"base": "Si", "second": "Al", "second_percent": 8, "third": "B", "third_percent": 13, "fourth": null, "fourth_percent": 0, "nitrogen": 0}, "nominal_atomic_percent": {"Al": 2.76, "B": 4.49, "O": 65.46, "Si": 27.29}, "method": "The learned potential PET-MAD-S 1.6 cooled 6 melts of about 100 atoms (starting temperature 4400 to 4500 K) at 120 K/ps, with its pressure corrected to DFT's, to 45% of their starting temperature, and then to 300 K in a few ps. r²SCAN+rVV10 then relaxed each glass's atoms and volume at 0 K. Springs kept the hot anions from pairing. So fast a quench leaves more disorder than a real glass has, and the composition may really crystallise or unmix. VASP then calculated the cells in r²SCAN+rVV10 at one k-point, without spin. A cell counts as relaxed if no force is over 0.15 eV/Å. A learned potential proposes how the ions follow a strain or a field, and directions in which it slides are pinned. That can leave one cell's modulus a fifth too high. The moduli are Voigt's averages, an upper bound. Neighbours are counted within 1.32 times the cation's usual distance to its three nearest anions, and their means are over the cations. The mean bond length averages each kind of bond's median. The formation energy is from the elements' crystals and molecules, whose runs had their own cutoff and k-meshes, with no correction. The electrons' responses are plain r²SCAN's. The spectrum is of independent electrons on a finer mesh, with the empty bands raised by HSE06's shift. Tauc's line is fitted where α is 30,000 to 200,000 per cm, and no gap is given where it ends well below the cells' lowest transitions. The index is at 633 nm, from ε∞ in a finite field, with that spectrum's dispersion.", "check_against_measurements": {"summary": "Against measurements on dense films and bulk glasses of oxides and oxynitrides, this method's mean error, and its root-mean-square error in a change, were: density 1% low and 5% (45 cases); Young's modulus 18% low and 21% (29 cases); index 1% high and 3% (34 cases); dielectric constant κ 3% low and 37% (76 cases); Tauc gap 13% low and 23% (31 cases, and 1 with no value). Over amorphous materials of all sorts, they were 1% high and 2% for 50 bond lengths, and 1% high and 13% for 53 coordination numbers. No formation energy or thermal conductivity was compared.", "properties": {"density": {"bar": "met", "least_change_taken_as_resolved": "12%"}, "Young's modulus": {"bar": "missed, with an error in a change of 21% (23% among films), against a bar of 11% and 64% for predicting no change", "least_change_taken_as_resolved": "26%"}, "refractive index": {"bar": "missed, with an error in a change of 4.1% among films, against a bar of 3.5% and 19% for predicting no change", "least_change_taken_as_resolved": "7%"}, "dielectric constant κ": {"bar": "missed, with an error in a change of 37% (45% among films), against a bar of 15% and 90% for predicting no change", "least_change_taken_as_resolved": "57%"}, "Tauc gap": {"bar": "missed, with an error in a change of 23%, against a bar of 9% and 39% for predicting no change", "least_change_taken_as_resolved": "26%"}, "mean bond length": {"bar": "missed, with an error in a change of 2.7% among films, against a bar of 2% and 22% for predicting no change", "least_change_taken_as_resolved": "4%"}, "mean coordination number": {"bar": "missed, with an error in a change of 13% (15% among films), against a bar of 10% and 69% for predicting no change", "least_change_taken_as_resolved": "17%"}}}, "density_g_per_cm3": {"mean": 2.217, "standard_error": 0.045, "cells": 6}, "youngs_modulus_gpa": {"mean": 61.788, "standard_error": 3.285, "cells": 6}, "refractive_index": {"mean": 1.464, "standard_error": 0.009, "cells": 4}, "static_dielectric_constant": {"mean": 3.81, "standard_error": 0.08, "cells": 4}, "tauc_gap_ev": {"mean": 7.868, "standard_error": 0.132, "cells": 4}, "mean_coordination": {"mean": 3.875, "standard_error": 0.017, "cells": 6}, "mean_bond_length_angstrom": {"mean": 1.603, "standard_error": 0.003, "cells": 6}, "formation_energy_ev_per_atom": {"mean": -2.931, "standard_error": 0.011, "cells": 6}, "reuss_lower_bound_on_youngs_modulus_gpa": 53.083, "neighbours": {"Al": {"O": {"number": 4.0, "median_distance_angstrom": 1.729}}, "B": {"O": {"number": 3.0, "median_distance_angstrom": 1.367}}, "O": {"Al": {"number": 0.173, "median_distance_angstrom": 1.729}, "B": {"number": 0.206, "median_distance_angstrom": 1.367}, "Si": {"number": 1.668, "median_distance_angstrom": 1.619}}, "Si": {"O": {"number": 4.006, "median_distance_angstrom": 1.619}}}, "spectrum": {"note": "Near and below the gap it includes the defect states that so fast a quench leaves.", "photon_energy_ev": [6.9, 7.4, 7.9, 8.4, 8.9, 9.4, 9.9, 10.4, 10.9], "epsilon_2": [0.001, 0.008, 0.038, 0.106, 0.239, 0.545, 0.908, 1.113, 1.4]}, "notes_on_the_results": {"remarks": ["HSE06's highest filled and lowest empty levels at Γ, which may be a defect's, lie 6.83, 7.21, 6.37, 7.13 eV apart in the cells. It puts the six levels on each side of the gap 1.14 eV further apart, on average, than r²SCAN does.", "Tauc's line is fitted to the cells' mean r²SCAN spectrum of independent electrons, raised by that much, where α is 30,000 to 200,000 cm⁻¹. α first reaches 10,000 cm⁻¹ at 7.95 eV and 100,000 cm⁻¹ at 9.20 eV.", "The cells' own indices are 1.459, 1.475, 1.442, 1.481, and those cells' mean density is 2.180 g/cm³."]}, "run_times": ["melt and quench on the learned potential PET-MAD-S 1.6 (with VASP's single points, to correct its pressure), 6 runs (99 to 101 atoms): 3,811 to 7,491 s each on 4 vCPUs (AMD EPYC, Intel Xeon).", "r²SCAN+rVV10 relaxation in VASP, 6 runs (99 to 101 atoms): 210 to 999 s each on 16 vCPUs (AMD EPYC, Intel Xeon).", "r²SCAN response to a field in VASP, 4 runs (99 to 101 atoms): 1,143 to 1,663 s each on 16 vCPUs (AMD EPYC).", "r²SCAN response to a field in VASP (again, by damped steps, as the Born charges had missed their sum rule), 3 runs (99 to 101 atoms): 1,218 to 2,412 s each on 16 vCPUs (AMD EPYC, Intel Xeon).", "r²SCAN+rVV10 force constants in VASP, 4 runs (99 to 101 atoms): 699 to 860 s each on 16 vCPUs (AMD EPYC, Intel Xeon).", "r²SCAN+rVV10 elastic constants in VASP, 6 runs (99 to 101 atoms): 517 to 1,302 s each on 16 vCPUs (AMD EPYC, Intel Xeon).", "HSE06 levels in VASP, 4 runs (99 to 101 atoms): 117 to 181 s each on 16 vCPUs (AMD EPYC, Intel Xeon).", "r²SCAN optical spectrum in VASP, 4 runs (99 to 101 atoms): 416 to 718 s each on 16 vCPUs (AMD EPYC, Intel Xeon)."]}